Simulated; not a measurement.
{"formula": "CuAs2O4", "space_group": "P4_2/mbc", "property": "the optical frequencies, with the atoms that move in each", "method": {"name": "lattice dynamics at Γ, starting from the crystal as relaxed in r²SCAN+D4", "program": "our DFT code", "run_in": "r²SCAN+D4", "as_run": ["Our DFT code calculated the vibrations at Γ from displacements in r²SCAN+D4, for the relaxed crystal, in its magnetic order."], "in_general": "The harmonic frequencies at the zone centre of the primitive cell are calculated in the ground state's own method and magnetic order, for a metal or an insulator. They leave out the longitudinal shift, anharmonicity and the rest of the zone, so they can't show that a crystal is stable. Against 15 or more crystals' measurements, r²SCAN's and HSE06's highest frequency was typically 2 or 3% off, more if soft. Our DFT code gives the force constants, or VASP the forces on displaced atoms, from which our own scripts take them. The scripts impose the crystal's symmetry and the acoustic sum rule, and find the modes."}, "notes": ["Our DFT code calculated the vibrations at Γ from displacements in r²SCAN+D4, for the relaxed crystal, in its magnetic order."], "values": {"lowest_optical_vibration_at_Γ_in_cm⁻¹": 33, "highest_vibration_at_Γ_without_the_longitudinal_shift_in_cm⁻¹": 787}, "structure": {"cell": {"a": 8.581, "c": 5.53}, "sites": [["Cu", "4d", 0, 0.5, 0.25], ["As", "8h", 0.1595, 0.2006, 0], ["O", "8g", 0.2019, 0.7019, 0.25], ["O", "8h", 0.1246, 0.4034, 0]], "relaxed_in": "r²SCAN+D4", "starting_structure": "a measured one from the Crystallography Open Database"}, "notes_on_the_results": {"notes": ["Optical vibrations at Γ in cm⁻¹, each with the element that has the largest share of its kinetic energy: 33 (72% As), 51 (×2, 66% As), 53 (68% O), 65 (68% As), 70 (×2, 53% As), 71 (73% As), 85 (58% O), 90 (×2, 43% As), 106 (×2, 81% Cu), 118 (69% As), 121 (×2, 86% O), 134 (73% As), 136 (×2, 55% O), 137 (72% As), 140 (70% As), 166 (52% O), 173 (56% O), 177 (×2, 61% As), 188 (55% As), 191 (×2, 63% Cu), 206 (66% As), 221 (57% O), 236 (55% O), 249 (73% As), 251 (×2, 38% O), 262 (81% As), 270 (×2, 60% O), 272 (×2, 57% As), 306 (59% O), 329 (50% O), 376 (56% O), 383 (×2, 82% O), 399 (×2, 98% O), 402 (63% O), 415 (×2, 44% O), 426 (47% O), 432 (73% O), 444 (56% O), 449 (×2, 76% O), 466 (83% O), 490 (86% O), 491 (84% O), 492 (×2, 86% O), 496 (81% O), 507 (×2, 78% O), 511 (77% O), 511 (79% O), 537 (83% O), 562 (99% O), 568 (×2, 93% O), 578 (100% O), 594 (×2, 89% O), 626 (90% O), 647 (92% O), 709 (×2, 89% O), 752 (×2, 90% O), 756 (91% O), 764 (91% O), 787 (90% O), 787 (90% O). In a polar crystal these are the transverse frequencies.", "Each element's frequency in cm⁻¹, if one of its atoms moved in every primitive cell, all in step, with the other atoms held, as a root mean square over sites and directions: Cu 252, As 282 and O 478. The root mean square of all the frequencies at Γ, with the three acoustic ones as zero, is 403 cm⁻¹."]}, "run_times": {"this_calculation": ["Our DFT code, r²SCAN+D4 finite-difference Γ-point phonons with their ground state (28 atoms, 54 k-points, spin-polarised): 9.3 min on 16 vCPUs (AMD EPYC)."]}}